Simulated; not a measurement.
{"film": "amorphous InGaZnO₄ of low density (5.24 g/cm³)", "defect": "one H in an oxygen vacancy", "series": "Single H atoms in oxygen vacancies in amorphous InGaZnO₄ of low density (5.24 g/cm³), from site to site", "method": "Plane-wave PAW DFT in our DFT code, at the one k-point (¼, ¼, ¼) and at the film's own fixed lattice. r²SCAN found the structures, with the middle of a smooth cutoff at 330 eV in the searches and then at 540 eV. HSE06, DD-PBE0 and HISS are single points at those structures, at 510 eV. DD-PBE0 has 1/ε∞ = 0.307 of exact exchange, by the film's calculated ε∞, and HISS is a double range-separated hybrid. An even number of electrons was relaxed without spin, and then tested for a lower magnetic state in r²SCAN, but in the hybrids only at saddles with a narrow gap. \"HSE06, relaxed\" is no single point, but has each structure converged again in HSE06. At each charge DFT relaxed starting structures about the site, and for a full shell that stayed there a learned potential proposed more. The lowest form at the site was taken, which needn't be the lowest in the cell. Where hops were searched, it then settled, step by step, into any lower minimum that it reaches with its electrons kept, either over less than 0.2 eV or, if that minimum is no hop away, by a way no higher than its lowest hop. Values are for the settled form unless they say otherwise. Only forms with the H on metal were searched, and a hydroxyl beside trapped electrons may lie lower. Further electrons count as the defect's if a metal within 4.2 Å of the H has a good share of them, so their trap may be a new bond beside it. Some starts at −1 moved metals or an O by 1 to 3 Å to make room for one, and how fast such a form arises is unknown. The learned potential followed up only the first round of those starts, and only where that gave a new or lower form. A formation energy has the Fermi level at the conduction edge, counts O from ½O₂ and H from ½H₂ at rest, and has Kumagai and Oba's correction for a charge's images. A level (q/q′) is the Fermi level at which those charges tie. Levels are counted from the same method's conduction edge in the perfect cell, with its atoms at rest, so a negative one is in the gap and a positive one in the band. That edge is at Γ, from a 2×2×2 mesh. Electrons that spread over more than a quarter of the atoms are the band's, and give no value. Atoms' shares and charges, lengths and harmonic wavenumbers are r²SCAN's. A free energy adds the ideal gas and three modes for each atom that comes or goes, and no other change in the film's vibrations or edges. To see whether the glass itself had relaxed, each full shell's form was undone, with any missing O put back in the best of up to 25 holes. A form one hop away wasn't, and may include such a gain. It's the end of one of the lowest few hops, and others may end lower. In, Ga and Zn count as bonded to O within 2.65, 2.35 and 2.5 Å, and to H within 2.45, 2.2 and 2.25. A bond to O is broken or made if it passes that by 0.15 Å on both sides. Coordinates are in Å from the O, the vacant site, the H or the middle of two H.", "film's_making": "The film is modelled by 8 cubic, periodic and stoichiometric cells of 168 atoms, with no surface and no hydrogen of their own. A learned potential cooled each from a melt, at 10 K/ps from 1,900 to 700 K, in a swollen box that it then released, which left it less dense, with wider voids. r²SCAN relaxed the cells to zero pressure, though a cube keeps a shear stress of about 1 GPa, and aged them: it put a vacancy (neutral, and +2) or a proton at each O, or a hydride beside each metal atom, relaxed, undid that and relaxed again, and kept any form that was over 0.04 eV lower with no O–O or metal–metal bond. A wider search can still find lower ones. A sputtered or ALD film isn't made so, and its structure may differ.", "known_errors": "At 34 sites r²SCAN's search was repeated with twice the effort and another seed. Of their 60 forms, 49 kept their energy within 0.05 eV. Seven came out lower, by up to 0.4 eV (about 30% of r²SCAN's gap), and four higher, by up to 0.75. Forms in five compositions were relaxed again in cells eight times as large, in r²SCAN at the lower cutoff and with no new search. Some bare vacancies then gave their electrons to the band, and fell by 0.4 to 1.5 eV (30% of r²SCAN's gap or more), so the small cell can hold forms that a film wouldn't. They were all three neutral ones whose filled level lay within 0.3 eV of the conduction edge, three of 13 from there to 0.7, and seven of nine at +1 within 0.6, but none of 13 deeper forms. With electrons kept at the defect, 39 levels moved by 0.05 eV (root mean square; 4% of that gap), and 81 formation energies by 0.06, but 20 others, in which more than five atoms move over 0.5 Å, by 0.18 (15%). At the same structures, 16 r²SCAN levels differed in VASP by 0.04 eV, and 40 formation energies by 0.07 (root mean squares; 3 and 5% of the gap). From each method's conduction edge, 29 levels lay on average 0.57 eV higher in r²SCAN than in the RPA with G₀W₀'s edge, and 0.40 higher in HSE06 (19 and 14% of G₀W₀'s gap). DD-PBE0's and HISS's differed from the RPA's by 2 and 5% of it (root mean squares), though their gaps are 17% wider. Those tests were made before starts that rearrange the film were added at −1. With about twice the starts, that form's energy then stayed within 0.05 eV at 11 of 16 sites, fell at two, by up to 0.7 eV (about half of r²SCAN's gap), and rose at three, by up to 0.5. In cells eight times as large, 20 forms with two electrons trapped beside one H were relaxed again too. Five of the nine whose filled level lay over r²SCAN's conduction edge or within 0.3 eV of it gave them to the band, but none of 11 deeper ones. With their electrons kept, their levels moved by 0.05 eV (root mean square; 3% of r²SCAN's gap). ", "lab_check": "We found no measured thermodynamic level or formation energy of this defect in an amorphous film, so those and their trends with composition are unchecked. In crystalline ZnO, r²SCAN makes H on an O site a shallow donor, as is observed. Five of hydrogen's harmonic wavenumbers in crystalline ZnO and In₂O₃ were 5.3% from measured ones in r²SCAN (root mean square, with the stretches' anharmonicity taken out), which just misses our bar of 5%. This defect's two were 8% low and 5% high. HSE06's gap of amorphous InGaZnO₄ is 21% under measured ones, and DD-PBE0's and HISS's are 8 to 9% over.", "cell": {"atoms": "In24 Ga24 Zn24 O96", "side_Å": 13.47, "film's_density_g/cm³": 5.24}, "site": "cell 3, site 140 (Ga2Zn), an O that was chosen at random, apart from its cell's others", "that_O_in_the_perfect_film": {"its_metals_(and_how_many_O_each_has)": "Ga at 1.82 Å (4 O), Ga at 1.89 Å (4 O), Zn at 2.03 Å (4 O)", "Bader_charge_e": -1.3, "electron's_potential_energy_over_the_mean_at_O_eV": -0.06, "atoms_within_3.5_Å_xyz": "O 0.00 0.00 0.00; Ga -1.05 0.63 1.35; Ga 1.08 -1.44 0.57; Zn 1.66 1.10 -0.37; O 2.42 -0.20 1.11; O -1.72 -0.92 2.09; O 1.48 -2.28 -0.97; O 0.22 1.42 2.61; Zn 1.33 -1.12 -2.52; O 2.18 0.50 -2.14; O -2.34 1.90 1.27; O 0.79 -2.45 2.09; O 1.91 2.84 0.23"}, "cell's_gap_eV": {"r²SCAN": 1.25, "HSE06": 2.36, "DD-PBE0": 3.6, "HISS": 3.22, "HSE06, relaxed": 2.39}, "calculated_static_permittivity_in_the_correction": 10.0, "charges": [{"charge": "+1", "starting_structures": "28", "hydrogen_is": "H on metal", "hydrogen": [{"nearest_O_Å": 2.868, "its_metals": "Ga at 1.58 Å (3 O), Zn at 1.97 Å (3 O)", "Bader_charge_e": -0.41}], "from_the_chosen_site_Å": 0.49, "film's_change": {"furthest_move": "Ga by 2.27 Å", "move_over_0.5_Å": "1 Ga, 5 O, 1 In and 2 Zn", "bonds_broken": "3 In–O and 1 Ga–O", "bonds_made": "2 In–O, 2 Ga–O and 1 Zn–O"}, "atoms_within_3.5_Å_xyz": "H 0.00 0.00 0.00; Ga -0.81 0.23 1.33; Zn 1.87 0.55 -0.25; O -1.42 -1.34 2.10; O 1.59 2.40 0.05; O 0.33 1.04 2.69; O -2.15 1.50 1.36; O 2.67 -0.31 1.26; O 2.29 -0.09 -2.01; Zn 1.55 -1.77 -2.40", "H's_wavenumbers_cm⁻¹": [1807, 774, 599], "formation_energy_eV": {"r²SCAN": 2.89, "HSE06": 3.09, "DD-PBE0": 3.7, "HISS": 3.77, "HSE06, relaxed": 3.18}, "of_which_the_images'_correction_in_r²SCAN_eV": 0.11, "to_add_for_a_free_energy_eV": {"note": "Those two gases can't be in equilibrium together. In H₂, water sets a far lower potential for O, which wasn't calculated."}}, {"charge": "0", "starting_structures": "11, of which 6 gave electrons to the conduction band", "hydrogen_is": "H on metal", "hydrogen": [{"nearest_O_Å": 2.797, "its_metals": "Zn at 1.64 Å (2 O), Zn at 1.71 Å (3 O)", "Bader_charge_e": -0.4}], "trapped_electrons": {"of_the_highest_filled_level": "Ga with 3 O has 33% (and gains 0.55 e), Zn with 2 O has 12% (and gains 0.28 e)", "closest_of_those_metals": "Ga–Zn at 2.74 Å, against 3.25 in the perfect film"}, "from_the_chosen_site_Å": 1.71, "film's_change": {"furthest_move": "O by 1.25 Å", "move_over_0.5_Å": "3 O and 1 Ga", "bonds_broken": "1 Zn–O", "bonds_made": "1 In–O and 1 Ga–O"}, "trapped_electrons'_Kohn–Sham_level_eV": {"r²SCAN": -0.62, "HSE06": -1.29, "DD-PBE0": -2.43, "HISS": -1.93, "HSE06, relaxed": -1.27}, "formation_energy_eV": {"r²SCAN": 4.5, "HSE06": 4.5, "DD-PBE0": 4.6, "HISS": 4.88, "HSE06, relaxed": 4.5}}, {"charge": "−1", "starting_structures": "102, of which 46 gave electrons to the conduction band, 7 trapped their charge elsewhere in the film and 7 went to another place or bonding", "hydrogen_is": "H on metal", "hydrogen": [{"nearest_O_Å": 2.605, "its_metals": "Ga at 1.56 Å (4 O)", "Bader_charge_e": -0.4}], "trapped_electrons": {"of_the_highest_filled_level": "In with 3 O has 17% (and gains 0.70 e), Zn with 3 O has 17% (and gains 0.45 e)", "closest_of_those_metals": "In–Zn at 2.61 Å, against 3.53 in the perfect film"}, "from_the_chosen_site_Å": 1.11, "film's_change": {"furthest_move": "O by 2.24 Å", "move_over_0.5_Å": "9 O, 3 In, 1 Zn and 1 Ga", "bonds_broken": "6 In–O and 1 Zn–O", "bonds_made": "2 In–O, 1 Ga–O and 2 Zn–O"}, "atoms_within_3.5_Å_xyz": "H 0.00 0.00 0.00; Ga -0.17 -0.04 1.55; O 1.99 -0.81 1.47; O -1.62 1.16 1.89; Zn 2.79 0.40 0.19; O -0.82 -1.60 2.37; O 2.23 2.15 0.22; O 0.87 0.85 3.01", "H's_wavenumbers_cm⁻¹": [1889, 749, 518], "trapped_electrons'_Kohn–Sham_level_eV": {"r²SCAN": -0.87, "HSE06": -1.59, "DD-PBE0": -2.7, "HISS": -2.14, "HSE06, relaxed": -1.68}, "formation_energy_eV": {"r²SCAN": 4.54, "HSE06": 4.18, "DD-PBE0": 3.79, "HISS": 4.36, "HSE06, relaxed": 4.13}, "of_which_the_images'_correction_in_r²SCAN_eV": 0.11, "to_add_for_a_free_energy_eV": {"note": "Those two gases can't be in equilibrium together. In H₂, water sets a far lower potential for O, which wasn't calculated."}}], "level_(+1/−1)_from_the_conduction_edge_eV": {"r²SCAN": 0.82, "HSE06": 0.54, "DD-PBE0": 0.04, "HISS": 0.29, "HSE06, relaxed": 0.47}, "stable_charge_at_the_conduction_edge,_before_any_hop": {"r²SCAN": "+1", "HSE06": "+1", "DD-PBE0": "+1", "HISS": "+1", "HSE06, relaxed": "+1"}, "those_methods_agree_on_it": true, "formation_energy_of_this_site's_vacancy_with_no_H,_before_any_settling_elsewhere,_by_charge_eV": {"+2": {"r²SCAN": 3.3, "HSE06": 3.56, "DD-PBE0": 4.76, "HISS": 4.75, "HSE06, relaxed": 3.68}, "0": {"r²SCAN": 3.89, "HSE06": 4.05, "DD-PBE0": 4.33, "HISS": 4.87, "HSE06, relaxed": 4.06}}, "energy_of_filling_it_from_H₂,_for_each_H,_with_electrons_at_the_conduction_edge_eV": {"from charge 0 to +1": {"r²SCAN": -1.0, "HSE06": -0.96, "DD-PBE0": -0.63, "HISS": -1.1, "HSE06, relaxed": -0.87}, "from charge +2 to +1": {"r²SCAN": -0.4, "HSE06": -0.46, "DD-PBE0": -1.06, "HISS": -0.98, "HSE06, relaxed": -0.5}}, "notes": ["At charge +1, the film doesn't go back once the defect is undone, but in r²SCAN stays 0.75 eV over where it began.", "At charge −1, a start whose charge was trapped further off, and so doesn't count as this defect's, lay 0.7 eV lower in the search."], "note_on_the_runs": "A run of rough relaxations has up to four, with the time of all and the steps of the longest.", "run_times": ["rough r²SCAN relaxations of a search, in our DFT code, 13 runs (168 atoms): 80 to 445 s each on 8 vCPUs (AMD EPYC).", "relaxations with a learned potential, and not DFT, 2 runs (168 atoms): 5 to 8 s each on one shared H100.", "rough r²SCAN relaxations of a search, in our DFT code, 60 runs (168 atoms): 100 to 3,770 s each on 4 vCPUs (AMD EPYC, AMD EPYC 9755, Intel Xeon).", "r²SCAN relaxation and single point, in our DFT code, 7 runs (168 atoms): 263 to 934 s each on 8 vCPUs (AMD EPYC, AMD EPYC 9755, Intel Xeon).", "single points in HSE06, DD-PBE0, HISS, with the search for lower states, in our DFT code, 4 runs (168 atoms): 40 to 152 s each on one H100.", "HSE06 relaxation and single point, in our DFT code, 4 runs (168 atoms): 23 to 66 s each on one H100.", "r²SCAN force constants by finite differences, in our DFT code, 3 runs (168 atoms): 307 to 331 s each on 8 vCPUs (AMD EPYC, AMD EPYC 9755).", "the molecule O₂ in each method, in our DFT code (2 atoms): 46 s on one H200.", "the molecule H₂ in each method, in our DFT code (2 atoms): 47 s on one H200.", "single points in HSE06, DD-PBE0, HISS, with the search for lower states, in our DFT code (168 atoms): 42 s on one H200.", "HSE06 relaxation and single point, in our DFT code (168 atoms): 24 s on one H200.", "single points in r²SCAN, HSE06, DD-PBE0, HISS, with the search for lower states, in our DFT code (168 atoms): 137 s on one H200.", "single points in HSE06, with the search for lower states, in our DFT code (168 atoms): 43 s on one H200."]}